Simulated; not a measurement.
{"formula": "MnTiSb2O8", "space_group": "Cmmm", "property": "magnetocrystalline anisotropy and orbital moments", "method": {"name": "r²SCAN with spin–orbit coupling, in the projected form, by second variation", "program": "dft", "known_error": "On insulators with first-row d³ or high-spin d⁵ ions in our tests, it missed the measured anisotropy by up to 0.35 meV per magnetic atom. On eight of those in the DFT code, second variation missed by up to 0.13 meV, which was half of that crystal's measured value, and gave the wrong sign for one with a tiny anisotropy. r²SCAN has no unique form for spins that can tilt. On 60 random magnets with small cells, in the DFT code but with older PAW data and coarser k-meshes, the spin–orbit part in its multicollinear form, which we trust less, differed from the projected form's by a median of 21%, and had the other sign for 6. In the projected form, second variation came within 10% of self-consistent runs for 56 of the 58 of those that had both."}, "notes": ["These values belong to the calculated collinear order, which may well not be the real one, and another order would have others.", "In the calculated order, spins are opposed in half of the Mn–Mn pairs at 4.71 Å and in all at 6.21 Å. The real crystal's pattern can be another.", "Spin–orbit coupling is added to the collinear state by second variation. In r²SCAN the spin moments within atomic spheres are Mn ±4.13 μB. This calculation leaves out the U, so its moments and gap differ from the ground state's. Without spin–orbit coupling, and on a rough k-mesh, the gap is about 0.5 eV.", "The anisotropy is for 0 K, and includes the dipolar energy.", "The remaining notes are on the crystal's structure and ground state.", "In our tests on oxides of divalent Mn or Ni, the gap in r²SCAN with a U was mostly too narrow, by up to 1.8 eV.", "r²SCAN+U can choose the wrong magnetic order, or give one to a crystal that really has none."], "values": {"anisotropy_constant_MJ_per_m3": 0.04, "anisotropy_energy_meV_per_magnetic_atom": 0.034, "easy_axis": "c", "hard_axis": "[−0.38 1 0]", "direction_is_clear_of_the_known_error": false}, "structure": {"cell": {"a": 6.527, "b": 6.781, "c": 6.213}, "sites": [["Mn", "2a", 0, 0, 0], ["Ti", "2d", 0, 0, 0.5], ["Sb", "4l", 0, 0.5, 0.2507], ["O", "4i", 0, 0.3141, 0], ["O", "4j", 0, 0.3044, 0.5], ["O", "8o", 0.2008, 0, 0.2716]], "relaxed_in": "r²SCAN+U (U = 1.7 eV on Mn and 1.4 eV on Ti)", "starting_structure": "a calculated one from the Alexandria database"}, "ground_state": {"method": "r²SCAN+U", "program": "dft", "energy_above_hull_meV_per_atom": 23, "magnetic_order": "antiferromagnetic"}, "notes_on_the_results": {"notes": ["The easiest direction comes out as c. Spins along [1 0.35 0] cost 0.0340 meV per magnetic atom more, and along [−0.38 1 0], the hardest, 0.1176. The barrier between the first two is K = 0.0396 MJ/m³, to within about 0.0002 from the k-points and their smearing. K is less than semilocal functionals usually miss by in an insulator, so which direction is easier isn't settled. The order has less symmetry than the crystal, and this is for the domain whose spins are reversed by the shortest step along [1 −1 0] and kept by that along [110].", "In meV per magnetic atom, the energy along [1 0.35 0] less that along c is made of +0.049 from spin–orbit coupling in second variation and −0.015 from the dipolar fields between the atoms (without a sample's shape). Half the change in each element's spin–orbit energy is Mn +0.041, Ti +0.007, Sb +0.000, O +0.002. That splits what two elements cause together equally between them, and would add up to the first part if second order were exact.", "Orbital moments projected on orthogonalised (Löwdin) atomic orbitals are all under 0.002 μB.", "The dipolar part is summed over the spin density of the run without spin–orbit coupling. It leaves out each atom's field on itself, taking an atom to be all the points that lie nearest to it. With touching spheres as the atoms, it would be −0.026 meV per magnetic atom, in place of −0.015.", "In its projected form, r²SCAN sees the spin density only along the direction that is being tested, so a tilt of the spins away from that direction has no exchange field.", "The finest k-mesh has 432 points, with a smearing of 0.05 eV. The directions are compared by their free energies at that smearing. The PAW data and the cutoff, of 594 eV, are the defaults of the DFT code."]}, "run_times": {"this_property": ["r²SCAN single point (24 atoms, 54 k-points, spin-polarised): 43 s on 4 vCPUs (Intel Xeon).", "NumPy and SciPy, dipolar sum over the spin density: 24 s on 4 vCPUs (Intel Xeon).", "r²SCAN single point with force-theorem magnetic anisotropy, continued from the converged state (24 atoms, 54 k-points, 432-point k-mesh for the non-self-consistent bands, spin-polarised): 6.4 min on 4 vCPUs (Intel Xeon).", "Together these used 30 vCPU-minutes."]}}